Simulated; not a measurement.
{"formula": "NaSi", "space_group": "C2/c", "property": "band gap under pressure", "method": {"name": "r²SCAN, from cells of slightly less and more volume with the shape and atoms relaxed, at 0 K", "program": "dft", "known_error": "In our tests of r²SCAN on nine mostly stiff crystals without moments, the gap's dE/d ln V was on average 1.0 eV from the measured one and its dE/dP 7 meV per GPa, though a soft crystal's error per GPa can be many times that."}, "notes": ["The remaining notes are on the crystal's structure and ground state.", "The gap in r²SCAN is typically 20 to 30% too narrow, by our tests."], "caution": "Some of these results are doubtful; see the notes after them.", "values": {"gap_slope_with_pressure_meV_per_GPa": null, "gap_slope_with_log_volume_eV": null, "least_direct_gap_slope_with_log_volume_eV": null, "hydrostatic_bulk_modulus_GPa": 18.4}, "structure": {"cell": {"a": 12.096, "b": 6.43, "c": 11.062, "beta": 118.26}, "sites": [["Na", "8f", 0.1348, 0.0907, 0.4563], ["Na", "8f", 0.1455, 0.3358, 0.1439], ["Si", "8f", 0.0644, 0.1973, 0.6912], ["Si", "8f", 0.0951, 0.4557, 0.8583]], "relaxed_in": "r²SCAN", "starting_structure": "a measured one from the Crystallography Open Database"}, "measured": ["The measured bulk modulus is 24 ± 1 GPa, from the equation of state (quoted by Courac et al., Inorganic Chemistry, 2019).", "A bulk modulus that is fitted to volumes under pressure depends on how fast the fit lets it rise with pressure, and can be off by several per cent. At room temperature it also tends to lie below its value at 0 K."], "ground_state": {"method": "r²SCAN", "program": "dft", "energy_above_hull_meV_per_atom": 0, "band_gap_eV": 1.5, "magnetic_order": "none"}, "notes_on_the_results": {"notes": ["With 2% less and more volume (steps of 0.02 in ln V), and the shape and atoms relaxed, the pressure changes by +0.41 and −0.33 GPa, which is a bulk modulus of 18.4 GPa. Each 1% of volume changes a by 0.34%, b by 0.71% and c by 0.24%, and the angles too.", "The r²SCAN gap changes by −59 meV when squeezed and by +29 meV when stretched. Those make no single slope. The squeezed side alone gives a dE/d ln V of 2.94 eV and the stretched side 1.46, and neither counts as a result.", "The least direct gap changes by −30 meV when squeezed and by −5 meV when stretched. Those make no single slope. The squeezed side alone gives a dE/d ln V of 1.51 eV and the stretched side −0.26, and neither counts as a result."]}, "run_times": {"this_property": ["r²SCAN relaxation in a fixed cell, 9 runs (16 atoms, 108 k-points): from 10 s (1 step) to 18 s (4 steps) on 16 vCPUs (AMD EPYC), summing to 2.1 min.", "r²SCAN single point with band energies, 3 runs (16 atoms, 24 k-points, bands at 51 k-points): 8 to 9 s each on 16 vCPUs (AMD EPYC), summing to 25 s.", "Together these used 40 vCPU-minutes."]}}